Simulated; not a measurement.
{"formula": "CaSc4Zn5", "space_group": "P4/mmm", "property": "Bader charges", "method": {"name": "r²SCAN, with Bader's analysis of the density", "program": "our DFT code", "known_error": "In our tests on over 100 crystals, our DFT code's and VASP's mean charges of an element differed by 0.01 e in the median, and by about 0.3 e at most, in perchlorates, where our DFT code's match a calculation with all the electrons."}, "notes": ["Sites are numbered by element in the order of the structure's list, and are given only where an element's atoms differ by 0.05 e or more.", "A Bader charge is not an oxidation state: in a salt it's usually smaller, and in an alloy it also counts how the atoms share the space.", "Our own script averages the atoms' charges, and gives any maximum of the density on a bond between two like atoms of a non-metal or metalloid to those atoms.", "Electrons between the atoms, as in an electride, count as an atom's unless the density has a maximum there."], "values": {"mean_charges_e": {"Ca": 1.28, "Sc": 1.44, "Zn": -1.41}, "charges_of_unlike_sites_e": {"Zn1": -1.45, "Zn2": -1.4, "Zn3": -1.4}, "mean_basin_volumes_Å3": {"Ca": 14.8, "Sc": 12.4, "Zn": 26.0}}, "structure": {"cell": {"a": 3.389, "c": 16.94}, "sites": [["Ca", "1a", 0, 0, 0], ["Sc", "2g", 0, 0, 0.2101], ["Sc", "2g", 0, 0, 0.4035], ["Zn", "1d", 0.5, 0.5, 0.5], ["Zn", "2h", 0.5, 0.5, 0.1207], ["Zn", "2h", 0.5, 0.5, 0.306]], "relaxed_in": "r²SCAN", "starting_structure": "a calculated one, made by putting other elements into a structure from the Materials Project or the Crystallography Open Database and relaxing it with the learned potential PET-OMat"}, "ground_state": {"method": "r²SCAN", "program": "our DFT code", "energy_above_hull_meV_per_atom": 11, "magnetic_order": "none"}, "run_times": {"this_property": ["Our DFT code, r²SCAN single point with Bader charges (10 atoms, 484 k-points): 26 s on 4 vCPUs (AMD EPYC)."]}}